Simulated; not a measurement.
{"material": "amorphous P₀.₉Er₀.₁O₂.₄ on Si", "family": "amorphous insulators on silicon, germanium and other cubic channels", "design": {"channel": "Si", "host": "P", "guest": "Er", "share": 0.1, "nitrogen": 0}, "what": "one cell of amorphous P₀.₉Er₀.₁O₂.₄", "formula": "Er3O77P29", "method": "Quenched from the melt with the learned potential PET-MAD, which also gave the vibrations, and relaxed with its cell in r²SCAN (our DFT code). The gap with vibrations is from one snapshot, so its difference from the gap at rest is noisy. A gap is at Γ. It passes over one filled level for every 20 anions, and up to as many empty ones that are spread over fewer than ten atoms. The optical permittivity is from r²SCAN in VASP.", "check_against_measurements": {"summary": "This method failed its check, against internal photoemission from one group on 12 channels and photoemission from seven groups on silicon. Between channels, a change in the insulator's conduction edge over the channel's valence edge was 0.68 eV off (root mean square), where 0.5 was allowed and predicting no change gives 0.70. A change of insulator was 0.69 eV off for electrons, against 0.64, and 0.87 for holes, against 0.92. Without silica, both were about twice as far off as predicting no change. Against internal photoemission, the conduction edges of insulators other than silica lay 0.5 eV too low on silicon, on average, and 0.5 eV too high on germanium. Barriers for holes were 0.7 eV too high on average, and Al₂O₃'s and HfO₂'s on silicon 0.9 to 2.3 eV too high. Nine of the alloy channels weren't compared, SiGe among them. The channel's gap, which the barrier for electrons subtracts, is unchecked, as are the density, the permittivity and the bonds.", "properties": {}}, "known_limit": "Where our DFT code holds a lanthanide's 4f shell in the core, it uses pslibrary's PAW files with an added f projector. That projector was set by agreement with VASP, so a repeat in VASP isn't wholly independent.", "caveats": ["The learned potential treated Er as Y. DFT has Er with its 4f shell in the core, so the edges leave out any 4f levels.", "By our own rule, a cell is partly crystallised if its cations' strongest Bragg peak is over half a perfect crystal's. Glassy ones have 0.15 to 0.4 of it, and some lie between.", "The hybrid's gaps of these glasses can miss those of real films by about 2 eV either way. Silica's is 9.9 eV against a measured 8.9 (Afanas'ev and Stesmans, 2000)."], "quench_ps": 15.0, "partly_crystallised": false, "density_g_cm3": 2.553, "optical_permittivity_zz": 2.183, "gap_ev": {"r2scan": 5.316, "hse06": 6.482, "dielectric_dependent_pbe0": 9.54, "dielectric_dependent_pbe0_with_vibrations": 9.255}, "cations": {"Er": {"anions_around": 6.333, "median_bond_angstrom": 2.254}, "P": {"anions_around": 4.0, "median_bond_angstrom": 1.573}}, "largest_force_left_ev_angstrom": 0.041, "structure_from_learned_potential": {"lattice_angstrom": [[12.224, 0.0, 0.0], [0.0, 12.224, 0.0], [0.0, 0.0, 12.224]], "sites_fractional": [["Er", 0.1022, 0.7737, 0.1337], ["O", 0.7204, 0.2488, 0.7832], ["O", 0.6772, 0.4724, 0.1162], ["O", 0.8891, 0.1387, 0.7605], ["P", 0.2001, 0.4567, 0.7975], ["O", 0.2831, 0.0987, 0.1251], ["O", 0.0581, 0.9276, 0.2344], ["P", 0.151, 0.3792, 0.0266], ["O", 0.0245, 0.9497, 0.4428], ["O", 0.4803, 0.6161, 0.8271], ["O", 0.1072, 0.7641, 0.8295], ["O", 0.5042, 0.7876, 0.1119], ["O", 0.6111, 0.926, 0.9981], ["P", 0.3444, 0.895, 0.5159], ["O", 0.4191, 0.9822, 0.4465], ["P", 0.8534, 0.4404, 0.6288], ["O", 0.9535, 0.0321, 0.9226], ["O", 0.1325, 0.8248, 0.6329], ["O", 0.5246, 0.0853, 0.3013], ["O", 0.2216, 0.924, 0.761], ["O", 0.3874, 0.2405, 0.0167], ["O", 0.9583, 0.5182, 0.6078], ["O", 0.2497, 0.1139, 0.919], ["O", 0.3975, 0.3048, 0.4306], ["P", 0.4207, 0.0394, 0.3346], ["O", 0.1863, 0.2592, 0.061], ["P", 0.9027, 0.1882, 0.2718], ["O", 0.8253, 0.0069, 0.0888], ["O", 0.0698, 0.035, 0.6594], ["O", 0.6439, 0.5875, 0.2832], ["O", 0.5228, 0.3111, 0.5878], ["O", 0.3288, 0.1328, 0.3515], ["P", 0.2811, 0.1793, 0.013], ["P", 0.315, 0.5566, 0.0967], ["O", 0.2378, 0.4501, 0.0925], ["Er", 0.4775, 0.7779, 0.75], ["P", 0.3214, 0.9778, 0.1286], ["O", 0.2495, 0.9808, 0.5594], ["O", 0.9188, 0.0671, 0.3044], ["O", 0.6273, 0.2674, 0.2043], ["O", 0.0385, 0.4093, 0.0459], ["P", 0.5949, 0.5801, 0.4008], ["O", 0.4209, 0.5125, 0.1414], ["O", 0.91, 0.5908, 0.4164], ["P", 0.1045, 0.2095, 0.3939], ["P", 0.1946, 0.7972, 0.7457], ["O", 0.4301, 0.9775, 0.0623], ["O", 0.1494, 0.5683, 0.8324], ["O", 0.9654, 0.8578, 0.0259], ["P", 0.4126, 0.5306, 0.8794], ["P", 0.7076, 0.1928, 0.8992], ["O", 0.1597, 0.4059, 0.6989], ["P", 0.4934, 0.8657, 0.0227], ["O", 0.8952, 0.2253, 0.1598], ["O", 0.83, 0.747, 0.3079], ["P", 0.6774, 0.941, 0.8904], ["O", 0.0766, 0.6595, 0.9985], ["O", 0.6279, 0.2479, 0.9689], ["O", 0.4173, 0.8748, 0.6124], ["O", 0.9928, 0.2552, 0.3416], ["P", 0.9051, 0.6556, 0.2999], ["P", 0.6897, 0.2892, 0.3038], ["O", 0.4741, 0.4369, 0.9271], ["O", 0.6289, 0.886, 0.7949], ["O", 0.1175, 0.0997, 0.3276], ["O", 0.7968, 0.9048, 0.9111], ["O", 0.7366, 0.4103, 0.3076], ["P", 0.7273, 0.5076, 0.2186], ["P", 0.0548, 0.6477, 0.8787], ["O", 0.8415, 0.5574, 0.2209], ["O", 0.0268, 0.2274, 0.8923], ["O", 0.1112, 0.2124, 0.5115], ["O", 0.3573, 0.9609, 0.2533], ["O", 0.3006, 0.8097, 0.4457], ["P", 0.964, 0.4907, 0.4771], ["O", 0.8608, 0.4081, 0.499], ["P", 0.6545, 0.7038, 0.5385], ["Er", 0.5092, 0.3543, 0.0802], ["O", 0.7727, 0.1865, 0.5903], ["P", 0.514, 0.3393, 0.4728], ["O", 0.1971, 0.3834, 0.9049], ["P", 0.1574, 0.9566, 0.646], ["O", 0.7424, 0.7819, 0.5281], ["O", 0.584, 0.6878, 0.6352], ["O", 0.686, 0.5774, 0.4891], ["O", 0.7875, 0.2165, 0.338], ["P", 0.8868, 0.948, 0.0055], ["O", 0.3835, 0.299, 0.2279], ["O", 0.2429, 0.8924, 0.0977], ["P", 0.3293, 0.2576, 0.3257], ["O", 0.6778, 0.0704, 0.8697], ["O", 0.9487, 0.6258, 0.8305], ["O", 0.2049, 0.2838, 0.3374], ["O", 0.8897, 0.3302, 0.6903], ["O", 0.3274, 0.486, 0.791], ["O", 0.5569, 0.6977, 0.428], ["O", 0.6125, 0.2849, 0.4093], ["P", 0.0308, 0.9939, 0.3328], ["O", 0.754, 0.4856, 0.6742], ["O", 0.0164, 0.6615, 0.251], ["P", 0.8162, 0.2219, 0.6943], ["O", 0.5188, 0.4755, 0.413], ["O", 0.256, 0.6498, 0.1465], ["O", 0.8265, 0.1919, 0.9456], ["O", 0.4426, 0.8384, 0.9151], ["O", 0.3342, 0.5851, 0.9691], ["O", 0.2927, 0.727, 0.7403], ["P", 0.9372, 0.1517, 0.8837], ["O", 0.0642, 0.4494, 0.4302]]}, "structure_after_r2scan": {"lattice_angstrom": [[11.51, 0.03, -0.001], [0.03, 11.879, -0.06], [-0.001, -0.06, 12.52]], "sites_fractional": [["Er", 0.1079, 0.7676, 0.1203], ["O", 0.7186, 0.2634, 0.7922], ["O", 0.6906, 0.4533, 0.1212], ["O", 0.9, 0.1636, 0.7421], ["P", 0.2192, 0.4388, 0.7984], ["O", 0.2929, 0.0931, 0.143], ["O", 0.053, 0.9195, 0.2183], ["P", 0.1572, 0.3698, 0.0193], ["O", 0.0128, 0.904, 0.4197], ["O", 0.498, 0.6265, 0.8393], ["O", 0.0659, 0.7373, 0.8078], ["O", 0.5335, 0.764, 0.0913], ["O", 0.6298, 0.9286, 0.9942], ["P", 0.3419, 0.9007, 0.5414], ["O", 0.4158, 0.9862, 0.4674], ["P", 0.8515, 0.478, 0.6328], ["O", 0.9734, 0.0341, 0.8835], ["O", 0.1123, 0.8001, 0.6211], ["O", 0.552, 0.0579, 0.3227], ["O", 0.1647, 0.9214, 0.7516], ["O", 0.3975, 0.2259, 0.0204], ["O", 0.9717, 0.5444, 0.6087], ["O", 0.2557, 0.0773, 0.9438], ["O", 0.3683, 0.3385, 0.4309], ["P", 0.4343, 0.0349, 0.3556], ["O", 0.1848, 0.2466, 0.0594], ["P", 0.8865, 0.1778, 0.2906], ["O", 0.8575, 0.0219, 0.0587], ["O", 0.0116, 0.0064, 0.6219], ["O", 0.6415, 0.5873, 0.2707], ["O", 0.5099, 0.4035, 0.5769], ["O", 0.353, 0.1441, 0.367], ["P", 0.2871, 0.1596, 0.0251], ["P", 0.3223, 0.5515, 0.0955], ["O", 0.2388, 0.4432, 0.0944], ["Er", 0.4688, 0.7872, 0.7611], ["P", 0.3369, 0.9694, 0.1515], ["O", 0.2222, 0.9741, 0.5585], ["O", 0.9044, 0.0497, 0.3048], ["O", 0.6149, 0.2546, 0.2147], ["O", 0.0362, 0.4025, 0.0209], ["P", 0.584, 0.5943, 0.3818], ["O", 0.4344, 0.5081, 0.1401], ["O", 0.9259, 0.613, 0.4198], ["P", 0.1057, 0.1915, 0.4016], ["P", 0.1633, 0.7876, 0.7402], ["O", 0.4571, 0.967, 0.095], ["O", 0.1457, 0.547, 0.8224], ["O", 0.0053, 0.8662, 0.9993], ["P", 0.432, 0.5317, 0.8852], ["P", 0.7261, 0.1982, 0.9016], ["O", 0.187, 0.3748, 0.7047], ["P", 0.5098, 0.8608, 0.0245], ["O", 0.8797, 0.2317, 0.1876], ["O", 0.8166, 0.7465, 0.3012], ["P", 0.6925, 0.94, 0.8855], ["O", 0.0816, 0.6486, 0.9874], ["O", 0.6473, 0.2423, 0.9828], ["O", 0.4049, 0.9085, 0.6459], ["O", 0.9799, 0.2353, 0.369], ["P", 0.9072, 0.6612, 0.3001], ["P", 0.6693, 0.2797, 0.3175], ["O", 0.4981, 0.4364, 0.9326], ["O", 0.6335, 0.8858, 0.7942], ["O", 0.1153, 0.076, 0.3394], ["O", 0.8182, 0.8952, 0.899], ["O", 0.7266, 0.4022, 0.3174], ["P", 0.7318, 0.4943, 0.2245], ["P", 0.0429, 0.6197, 0.8765], ["O", 0.8528, 0.5435, 0.2379], ["O", 0.0672, 0.2272, 0.8619], ["O", 0.1347, 0.199, 0.5132], ["O", 0.3599, 0.9578, 0.2763], ["O", 0.3198, 0.7952, 0.4856], ["P", 0.9728, 0.5078, 0.4822], ["O", 0.8566, 0.4353, 0.5076], ["P", 0.6086, 0.7287, 0.5201], ["Er", 0.5191, 0.3465, 0.0829], ["O", 0.7576, 0.2232, 0.5941], ["P", 0.4929, 0.3802, 0.4654], ["O", 0.2266, 0.3751, 0.9097], ["P", 0.1152, 0.9388, 0.6282], ["O", 0.6808, 0.8264, 0.507], ["O", 0.5379, 0.7003, 0.6147], ["O", 0.6705, 0.6031, 0.4759], ["O", 0.7665, 0.2002, 0.3585], ["P", 0.9176, 0.9549, 0.9776], ["O", 0.3842, 0.3044, 0.2321], ["O", 0.2602, 0.8791, 0.1147], ["P", 0.3272, 0.2661, 0.329], ["O", 0.7017, 0.0725, 0.8653], ["O", 0.9285, 0.5781, 0.8481], ["O", 0.192, 0.2694, 0.3278], ["O", 0.8824, 0.3662, 0.698], ["O", 0.3481, 0.4863, 0.7931], ["O", 0.5202, 0.7047, 0.4044], ["O", 0.581, 0.2896, 0.4139], ["P", 0.0218, 0.9706, 0.3234], ["O", 0.7503, 0.5379, 0.671], ["O", 0.0214, 0.6714, 0.2456], ["P", 0.811, 0.2513, 0.695], ["O", 0.5072, 0.4863, 0.3855], ["O", 0.2602, 0.6473, 0.1464], ["O", 0.8577, 0.2067, 0.9316], ["O", 0.4402, 0.8542, 0.9236], ["O", 0.3405, 0.5804, 0.9717], ["O", 0.2786, 0.7344, 0.7536], ["P", 0.9633, 0.1612, 0.8569], ["O", 0.0742, 0.4525, 0.4378]]}, "run_times": ["r²SCAN and HSE06 on the channel's crystal in our DFT code (8 atoms): 26 s on 16 vCPUs (Intel Xeon).", "melt, quench and vibrations of the glass with PET-MAD, 6 runs (109 atoms): 1,212 to 2,873 s each on 4 vCPUs (AMD EPYC, Intel Xeon).", "r²SCAN relaxation of the glass in our DFT code, 6 runs (109 atoms): 379 to 1,622 s each on 16 vCPUs (AMD EPYC, Intel Xeon).", "levels of the glass in our DFT code, once with HSE06 and twice with dielectric-dependent PBE0, 6 runs (109 atoms): 255 to 710 s each on 16 vCPUs (AMD EPYC, Intel Xeon).", "melt and quench of the insulator on the channel with PET-MAD, 10 runs (226 atoms): 521 to 1,642 s each on 16 vCPUs (AMD EPYC, Intel Xeon).", "r²SCAN relaxation of the stack in our DFT code, 10 runs (226 atoms): 182 to 463 s each on 16 vCPUs (AMD EPYC, Intel Xeon)."]}